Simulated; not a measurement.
{"material": "amorphous SiO₂/largely crystalline HfO₂ with an oxide layer of 50% Bi and 50% La", "family": "dipole layers between amorphous silica and largely crystalline hafnia", "design": {"dopant": "La", "codopant": "Bi", "share": 50}, "added_cations_1e14_per_cm2": {"Bi": 3.63, "La": 3.63}, "method": "Learned potentials made this structure. NEP89 quenched the two films, and PET-MAD relaxed them, and then, with every mass set to 25 u, melted the middle of the stack at 5000 K, held it at 3200 K for 4.5 ps, cooled it to 1400 K in 9 ps and then to 100 K, and relaxed it. r²SCAN at 500 eV (PAW, Γ point, dipole correction) then relaxed it for up to 12 steps, towards 0.12 eV/Å. Atoms tagged 0 stayed where the potentials put them, and those tagged 2 moved as one body. The undoped stacks' and crystalline oxides' values were calculated beforehand in the DFT code, with the same PAW files. A threshold shift is the vacuum step of a blank, which is the same stack with a layer of HfO₂, less this stack's.", "check_against_measurements": "This method missed its check: for six elements, differences between mean shifts were 0.32 V off, where 0.25 was allowed and predicting no change gives 0.44. That supports a large change's direction, and not its size. The other quantities are unchecked. No measured shift was compared for Bi.", "limits": "There is no silicon channel, gate metal or fixed charge, and the layer was put at the interface by hand. The potentials have no explicit long-range electrostatics. PET-MAD's energies favour large dipoles more than r²SCAN's do, so it probably exaggerates differences between layers. The slab's free faces can set its gap. The melt's height is fixed by an assumed volume for each oxide, which the added thickness mostly repeats.", "note": "This is one small glass. Its step scatters from glass to glass by 0.6 to 1.2 V, depending on the layer, so only the mean of many is a prediction. A state's shares are as the DFT code divides it among the atoms, and another division would give other shares.", "zero_of_the_shifts": "The blank only adds HfO₂ to HfO₂, which should shift nothing, yet its vacuum step lies 0.26 ± 0.05 V from that of the stack with no layer, for an unknown cause. So the zero of these shifts is unsure by about that much, and those from the blank were mostly more negative than the measured ones.", "threshold_shift_of_all_cells_V": {"mean": -0.727, "standard_error": 0.077, "cells": 128, "mean_from_the_stack_with_no_layer": -0.463}, "r2SCAN": {"vacuum_step_hafnia_less_silica_eV": -1.143, "slab_gap_eV": 3.834, "highest_filled_state_shares": {"O": 0.94, "Si": 0.01, "Hf": 0.04, "La": 0.01, "Bi": 0.01}, "lowest_empty_state_shares": {"O": 0.45, "Si": 0.01, "Hf": 0.05, "La": 0.04, "Bi": 0.45}, "threshold_shift_V": -0.483, "largest_force_left_eV_per_angstrom": 0.1, "dopants": {"Bi": {"effective_coordination_number": 3.89, "oxygen_bond_angstrom": 2.219, "share_of_its_oxygens_on_Si": 0.46, "share_of_its_oxygens_on_Hf": 0.46}, "La": {"effective_coordination_number": 5.48, "oxygen_bond_angstrom": 2.422, "share_of_its_oxygens_on_Si": 0.53, "share_of_its_oxygens_on_Hf": 0.32}}, "Si_O_Si_bridges": 41, "oxygens_on_one_Si": 14, "O_O_bonds": 0}, "structure_from_the_learned_potentials": {"cell_angstrom": [10.5, 10.5, 30.0], "elements": "O Si O O O O O O O O O O O Si Si Si O O Si Si O O O O Si Si O Si Si O Si O Si O O O O Si O Si Si O O O Si O O O O O Si O O O O O O O Si O Si O Si O O Si Si Si Si O O O O Hf O O O Hf O O O Hf O O Hf O O Hf Hf O O Hf O O O O Hf O O O O Hf Hf O Hf O Hf Hf O Hf O O O Hf O O Hf O O Hf O O O Hf Hf O Hf O O O O Hf Hf O O Hf O O O O O Hf O O La O Bi O Bi O Bi O O Bi O O La O O La O O La O", "tags": "10011000111011110011001000001110011011000111110101101001111000011100110012112122211122112221111112212122222121121222112122112111221221122111222111111111111111111111", "positions_angstrom": [[5.141, 9.48, 12.942], [8.002, 7.991, 6.226], [7.133, 3.147, 7.596], [7.818, 6.624, 9.534], [5.612, 8.724, 16.153], [8.863, 3.274, 5.689], [6.727, 7.056, 5.839], [1.797, 2.548, 8.676], [8.243, 6.32, 12.061], [0.127, 3.286, 15.759], [2.142, 6.996, 10.917], [3.029, 1.208, 6.762], [10.097, 8.153, 12.832], [6.379, 9.949, 12.038], [10.349, 3.98, 11.06], [6.695, 4.716, 17.003], [7.755, 9.486, 5.564], [6.931, 1.698, 5.34], [3.954, 3.802, 12.322], [4.439, 7.625, 16.12], [6.109, 5.636, 7.972], [7.339, 0.576, 7.7], [0.895, 4.837, 10.17], [2.779, 5.827, 8.577], [5.842, 5.8, 6.385], [6.678, 1.872, 8.467], [9.803, 2.257, 8.144], [6.895, 0.259, 6.141], [4.744, 9.141, 9.698], [5.512, 4.566, 15.864], [7.7, 4.989, 11.281], [10.271, 7.116, 8.357], [10.006, 3.238, 6.826], [2.926, 3.14, 13.353], [4.943, 2.67, 11.666], [5.298, 10.439, 6.144], [6.207, 5.244, 10.618], [6.515, 2.357, 11.554], [10.113, 4.796, 7.272], [2.876, 5.554, 6.978], [8.895, 7.682, 9.015], [6.996, 2.135, 10.02], [7.352, 3.631, 12.235], [5.997, 9.899, 10.423], [8.782, 7.867, 12.007], [0.088, 2.41, 10.701], [8.03, 8.326, 7.81], [3.356, 4.685, 11.071], [1.516, 6.285, 6.392], [6.86, 0.984, 12.363], [5.633, 5.457, 14.492], [4.183, 9.732, 8.309], [7.574, 8.894, 12.316], [0.881, 2.665, 6.177], [4.234, 6.1, 6.254], [9.286, 8.37, 10.431], [0.21, 8.411, 16.494], [3.517, 9.17, 10.726], [2.315, 5.575, 10.157], [3.01, 3.944, 6.784], [10.464, 6.344, 6.933], [6.355, 4.455, 5.569], [4.367, 0.51, 7.347], [8.902, 4.408, 10.394], [0.644, 0.205, 9.485], [6.246, 6.312, 9.39], [2.219, 2.569, 7.096], [7.271, 3.165, 5.984], [0.447, 1.77, 9.246], [5.247, 7.567, 9.576], [9.401, 7.14, 5.927], [5.075, 1.674, 8.25], [7.41, 7.81, 20.986], [9.138, 10.087, 24.232], [3.033, 8.44, 15.884], [9.182, 2.853, 19.203], [5.638, 8.624, 22.839], [8.926, 4.132, 20.772], [2.138, 0.847, 22.652], [2.139, 3.372, 22.841], [7.389, 0.881, 24.608], [5.651, 9.215, 20.7], [7.949, 3.783, 16.719], [3.848, 3.268, 17.36], [7.387, 7.505, 23.129], [3.886, 6.132, 24.6], [2.111, 3.59, 19.029], [3.607, 1.78, 18.716], [2.139, 10.089, 24.234], [3.889, 8.939, 24.66], [9.136, 0.841, 22.649], [5.595, 9.975, 17.712], [9.06, 5.569, 19.354], [0.378, 3.833, 21.177], [8.624, 7.974, 18.568], [7.069, 5.098, 20.788], [7.782, 1.424, 19.199], [3.888, 0.881, 24.604], [2.138, 8.622, 22.842], [2.375, 8.86, 13.239], [5.639, 6.098, 22.647], [2.293, 4.302, 20.829], [3.888, 2.256, 23.133], [9.138, 3.367, 22.844], [5.638, 4.841, 24.229], [7.385, 3.691, 24.659], [3.887, 7.508, 23.131], [0.864, 10.138, 17.598], [7.387, 8.939, 24.656], [3.468, 5.078, 18.136], [3.958, 8.017, 21.038], [0.39, 3.688, 24.659], [7.458, 2.59, 21.058], [5.639, 10.09, 24.232], [9.14, 8.618, 22.841], [0.386, 6.129, 24.609], [9.081, 8.993, 20.197], [5.889, 2.233, 19.085], [9.142, 6.091, 22.648], [2.127, 7.864, 20.2], [2.132, 6.096, 22.65], [3.889, 3.691, 24.658], [3.794, 2.651, 20.933], [7.211, 6.516, 19.289], [0.388, 7.502, 23.134], [1.818, 1.213, 18.248], [5.654, 3.69, 20.448], [4.145, 5.05, 20.145], [0.389, 8.938, 24.66], [7.388, 6.132, 24.6], [4.259, 6.762, 17.434], [2.138, 4.84, 24.232], [7.387, 2.254, 23.134], [1.936, 6.042, 19.541], [2.012, 8.96, 18.656], [0.389, 2.253, 23.133], [5.638, 3.373, 22.838], [9.728, 6.046, 15.839], [4.927, 4.805, 13.197], [0.279, 8.064, 20.961], [5.641, 0.847, 22.652], [9.138, 4.839, 24.232], [0.386, 0.879, 24.604], [9.794, 10.392, 18.923], [10.369, 4.372, 17.768], [7.226, 6.288, 17.174], [8.542, 7.791, 16.311], [4.635, 10.492, 19.555], [1.177, 6.933, 15.304], [10.339, 4.219, 12.638], [3.905, 7.73, 12.333], [4.63, 6.752, 14.747], [5.977, 4.774, 18.494], [3.23, 10.236, 14.761], [7.171, 5.802, 14.375], [1.971, 5.336, 16.666], [2.257, 2.84, 15.543], [7.483, 10.317, 20.42], [7.286, 0.385, 17.568], [8.916, 4.156, 14.43], [5.934, 8.282, 18.974], [1.464, 0.391, 15.694], [1.082, 9.14, 11.104], [4.176, 0.65, 17.014]]}, "structure_after_r2SCAN": {"cell_angstrom": [10.5, 10.5, 30.0], "elements": "O Si O O O O O O O O O O O Si Si Si O O Si Si O O O O Si Si O Si Si O Si O Si O O O O Si O Si Si O O O Si O O O O O Si O O O O O O O Si O Si O Si O O Si Si Si Si O O O O Hf O O O Hf O O O Hf O O Hf O O Hf Hf O O Hf O O O O Hf O O O O Hf Hf O Hf O Hf Hf O Hf O O O Hf O O Hf O O Hf O O O Hf Hf O Hf O O O O Hf Hf O O Hf O O O O O Hf O O La O Bi O Bi O Bi O O Bi O O La O O La O O La O", "tags": "10011000111011110011001000001110011011000111110101101001111000011100110012112122211122112221111112212122222121121222112122112111221221122111222111111111111111111111", "positions_angstrom": [[5.11, 9.552, 12.914], [8.002, 7.991, 6.226], [7.133, 3.147, 7.596], [7.812, 6.628, 9.53], [5.376, 9.003, 16.026], [8.863, 3.274, 5.689], [6.727, 7.056, 5.839], [1.797, 2.548, 8.676], [8.254, 6.3, 12.048], [-0.095, 3.552, 15.705], [2.12, 7.026, 10.89], [3.029, 1.208, 6.762], [10.042, 8.148, 12.872], [6.361, 9.972, 12.014], [10.333, 4.0, 11.05], [6.498, 4.991, 16.925], [7.755, 9.486, 5.564], [6.931, 1.698, 5.34], [3.926, 3.867, 12.297], [4.228, 7.869, 16.039], [6.109, 5.636, 7.972], [7.339, 0.576, 7.7], [0.869, 4.867, 10.158], [2.779, 5.827, 8.577], [5.842, 5.8, 6.385], [6.678, 1.872, 8.467], [9.803, 2.257, 8.144], [6.895, 0.259, 6.141], [4.734, 9.151, 9.697], [5.35, 4.767, 15.774], [7.698, 4.988, 11.233], [10.271, 7.116, 8.357], [10.006, 3.238, 6.826], [2.886, 3.207, 13.312], [4.944, 2.718, 11.712], [5.298, 10.439, 6.144], [6.202, 5.245, 10.596], [6.506, 2.38, 11.556], [10.113, 4.796, 7.272], [2.876, 5.554, 6.978], [8.895, 7.682, 9.015], [6.974, 2.16, 10.018], [7.346, 3.658, 12.221], [5.99, 9.922, 10.397], [8.748, 7.864, 12.007], [0.103, 2.43, 10.703], [8.03, 8.326, 7.81], [3.345, 4.693, 11.011], [1.516, 6.285, 6.392], [6.868, 0.996, 12.336], [5.467, 5.678, 14.429], [4.183, 9.732, 8.309], [7.531, 8.883, 12.291], [0.881, 2.665, 6.177], [4.234, 6.1, 6.254], [9.272, 8.36, 10.441], [-0.074, 8.777, 16.302], [3.493, 9.226, 10.701], [2.293, 5.599, 10.145], [3.01, 3.944, 6.784], [10.464, 6.344, 6.933], [6.355, 4.455, 5.569], [4.367, 0.51, 7.347], [8.89, 4.39, 10.348], [0.617, 0.218, 9.458], [6.233, 6.325, 9.386], [2.219, 2.569, 7.096], [7.271, 3.165, 5.984], [0.443, 1.788, 9.246], [5.236, 7.578, 9.583], [9.401, 7.14, 5.927], [5.075, 1.674, 8.25], [7.109, 8.146, 20.846], [8.824, 10.417, 24.085], [2.822, 8.685, 15.834], [8.908, 3.184, 19.095], [5.324, 8.954, 22.692], [8.626, 4.462, 20.645], [1.824, 1.176, 22.505], [1.824, 3.702, 22.694], [7.074, 1.21, 24.461], [5.35, 9.538, 20.558], [7.768, 4.08, 16.641], [3.592, 3.592, 17.277], [7.073, 7.835, 22.982], [3.572, 6.461, 24.453], [1.788, 3.901, 18.895], [3.354, 2.08, 18.59], [1.824, 10.419, 24.087], [3.575, 9.269, 24.513], [8.822, 1.171, 22.502], [5.36, 10.293, 17.569], [8.772, 5.909, 19.248], [0.078, 4.188, 21.044], [8.333, 8.306, 18.414], [6.776, 5.433, 20.698], [7.502, 1.764, 19.055], [3.574, 1.211, 24.457], [1.824, 8.952, 22.694], [2.312, 8.992, 13.177], [5.324, 6.428, 22.5], [1.997, 4.613, 20.683], [3.574, 2.586, 22.986], [8.824, 3.697, 22.697], [5.324, 5.17, 24.082], [7.071, 4.021, 24.512], [3.572, 7.837, 22.984], [0.577, 10.458, 17.436], [7.073, 9.269, 24.508], [3.146, 5.404, 17.996], [3.641, 8.37, 20.889], [0.075, 4.018, 24.512], [7.155, 2.912, 20.917], [5.325, 10.42, 24.085], [8.825, 8.948, 22.694], [0.071, 6.459, 24.462], [8.784, 9.333, 20.035], [5.596, 2.533, 18.954], [8.827, 6.42, 22.501], [1.807, 8.183, 20.068], [1.818, 6.425, 22.503], [3.574, 4.02, 24.511], [3.497, 2.959, 20.779], [6.931, 6.834, 19.173], [0.073, 7.832, 22.987], [1.577, 1.524, 18.028], [5.37, 4.02, 20.31], [3.853, 5.362, 20.004], [0.074, 9.268, 24.513], [7.073, 6.462, 24.453], [4.11, 7.015, 17.358], [1.823, 5.169, 24.085], [7.073, 2.584, 22.987], [1.637, 6.365, 19.397], [1.686, 9.277, 18.52], [0.074, 2.583, 22.986], [5.324, 3.703, 22.691], [9.506, 6.366, 15.747], [4.819, 4.964, 13.139], [-0.032, 8.398, 20.82], [5.326, 1.177, 22.505], [8.824, 5.168, 24.085], [0.072, 1.208, 24.457], [9.535, 10.726, 18.79], [10.137, 4.723, 17.688], [6.971, 6.581, 17.056], [8.255, 8.078, 16.153], [4.342, 10.801, 19.384], [0.919, 7.299, 15.13], [10.295, 4.275, 12.619], [3.856, 7.82, 12.341], [4.41, 6.94, 14.696], [5.792, 5.046, 18.409], [3.111, 10.469, 14.687], [6.975, 6.119, 14.298], [1.733, 5.673, 16.532], [2.038, 3.064, 15.468], [7.181, 10.65, 20.254], [7.036, 0.709, 17.418], [8.768, 4.42, 14.358], [5.661, 8.618, 18.836], [1.302, 0.648, 15.508], [1.065, 9.18, 11.069], [3.951, 0.973, 16.833]]}, "run_times": ["melt and quench of 2 cells with the learned potential PET-MAD, 64 runs (164 atoms): 2,328 to 7,603 s each on 4 vCPUs (AMD EPYC, Intel Xeon).", "r²SCAN relaxation, 128 runs (164 atoms): 131 to 1,027 s each on 16 vCPUs (AMD EPYC, Intel Xeon).", "HSE06 single point, 4 runs (164 atoms): 417 to 1,067 s each on 16 vCPUs (AMD EPYC, Intel Xeon)."]}